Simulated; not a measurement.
{"formula": "RbAgGeF6", "space_group": "P312", "property": "orbital make-up of the electronic states", "method": {"name": "r²SCAN, with Löwdin's projections of the states", "program": "our DFT code", "known_error": "In our tests on 61 crystals, our DFT code and VASP agreed within 0.05 eV on a centre and 1 point on a share nine times in ten, but another choice of orbitals often changes a share by 10 to 60% of itself, and typically moves a centre by 0.1 eV, or by 0.3 for an early metal's d and 0.7 for a metal's p."}, "notes": ["Our DFT code projects the states on free atoms' orbitals, made orthogonal by Löwdin's method, and our own script averages over energy, so counts and shares are approximate.", "A shell's centre is the mean energy of the middle 80% of its filled states, over all its element's atoms, and its marks are the means around their 10% and 90% points. Its count includes its share of the bonds, so a formally empty shell has one too.", "What a shell has below the lowest energy that is counted, as in the 2s bands of N, O and F, is left out, so its count can be short.", "Energies are from the valence-band top, and states are counted down to −12 eV, or −17 for Rb 4p and Ge 4s. A shell may have gaps between its marks, so its centre is a mean and needn't be a level. Weight in a distant band can pull a mark far out, and the centre too.", "The shares of the highest filled and the lowest empty state are means over any states that are degenerate with them. Those within 0.3 eV can differ, since a flatter band nearby can outweigh that state.", "These states are calculated without spin–orbit coupling, which would split Rb 4p.", "The remaining notes are on the crystal's structure and ground state.", "r²SCAN puts Cu's and Ag's filled d levels too high, so such a compound's gap is typically 1 to 2 eV too narrow, and can close."], "caution": "Some of these results are doubtful; see the notes after them.", "structure": {"cell": {"a": 5.867, "c": 5.489}, "sites": [["Rb", "1a", 0, 0, 0], ["Ag", "1d", "1/3", "2/3", 0.5], ["Ge", "1f", "2/3", "1/3", 0.5], ["F", "6l", 0.4164, 0.0792, 0.689]], "relaxed_in": "r²SCAN", "starting_structure": "a calculated one from the Alexandria database"}, "values": {"filled_shells": {"Rb 4p": {"electrons_per_atom": 6.0, "centre_eV": -8.64, "lower_mark_eV": -8.9, "upper_mark_eV": -8.0}, "Ag 4d": {"electrons_per_atom": 10.0, "centre_eV": -0.51, "lower_mark_eV": -2.0, "upper_mark_eV": 0.0}, "Ge 4s": {"electrons_per_atom": 0.5, "centre_eV": -8.53, "lower_mark_eV": -9.0, "upper_mark_eV": -8.1}, "Ge 4p": {"electrons_per_atom": 0.7, "centre_eV": -5.81, "lower_mark_eV": -5.9, "upper_mark_eV": -5.1}, "F 2p": {"electrons_per_atom": 5.6, "centre_eV": -3.84, "lower_mark_eV": -6.1, "upper_mark_eV": -2.7}}, "shares_within_0.3_eV_of_the_valence_band_top_percent": {"Ag 4d": 83, "F 2p": 16, "the rest": 1}, "shares_within_0.3_eV_of_the_conduction_band_bottom_percent": {"Ge 4s": 7, "F 2p": 7, "Ag 4d": 1, "the rest": 85}, "shares_of_the_highest_filled_state_percent": {"Ag 4d": 82, "F 2p": 18, "the rest": 1}, "shares_of_the_lowest_empty_state_percent": {"Ge 4s": 7, "F 2p": 6, "Ag 4d": 1, "the rest": 87}}, "ground_state": {"method": "r²SCAN", "program": "our DFT code", "energy_above_hull_meV_per_atom": 23, "magnetic_order": "none"}, "notes_on_the_results": {"notes": ["The highest energy at which Rb 4p holds most of the states is −8.59 eV, and the next band begins 0.05 eV above that.", "The rest of the states lies in shells that aren't named, such as most elements' outer s, or in no orbital, as between the atoms. At the conduction-band bottom it is so large that the named shells are a poor description. Most metals' empty p shells aren't projected on, so their neighbours' counts and shares take in part of that weight."]}, "run_times": {"this_property": ["Our DFT code, r²SCAN single point with density of states (9 atoms, 5×5×5 k-mesh, 1,210-point k-mesh for the density of states): 9 s on 16 vCPUs (AMD EPYC)."]}}